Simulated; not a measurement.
{"formula": "Ni6Zn5Ga", "space_group": "P2/m", "property": "Bader charges", "method": {"name": "r²SCAN, with Bader's analysis of the density", "program": "our DFT code", "known_error": "In our tests on over 100 crystals, our DFT code's and VASP's mean charges of an element differed by 0.01 e in the median, and by about 0.3 e at most, in perchlorates, where our DFT code's match a calculation with all the electrons."}, "notes": ["A Bader charge is not an oxidation state: in a salt it's usually smaller, and in an alloy it also counts how the atoms share the space.", "Our own script averages the atoms' charges, and gives any maximum of the density on a bond between two like atoms of a non-metal or metalloid to those atoms.", "Electrons between the atoms, as in an electride, count as an atom's unless the density has a maximum there."], "values": {"mean_charges_e": {"Ni": -0.25, "Zn": 0.24, "Ga": 0.3}, "mean_basin_volumes_Å3": {"Ni": 12.0, "Zn": 11.1, "Ga": 11.8}}, "structure": {"cell": {"a": 4.201, "b": 5.357, "c": 6.262, "beta": 98.4}, "sites": [["Ni", "2i", 0, 0.2527, 0], ["Ni", "4o", 0.3379, 0.2505, 0.6695], ["Zn", "1d", 0.5, 0, 0], ["Zn", "2m", 0.1636, 0, 0.3342], ["Zn", "2n", 0.1647, 0.5, 0.3381], ["Ga", "1e", 0.5, 0.5, 0]], "relaxed_in": "r²SCAN", "starting_structure": "a calculated one from the Alexandria database"}, "ground_state": {"method": "r²SCAN", "program": "our DFT code", "energy_above_hull_meV_per_atom": 0, "magnetic_order": "none"}, "run_times": {"this_property": ["Our DFT code, r²SCAN single point with Bader charges (12 atoms, 648 k-points): 28 s on 16 vCPUs (AMD EPYC)."]}}